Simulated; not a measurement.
{"formula": "Ba2PbPuO6", "space_group": "Fm-3m", "property": "Bader charges", "method": {"name": "r²SCAN+U (U = 1 eV on Pu), with Bader's analysis of the density", "program": "our DFT code", "known_error": "In our tests on over 100 crystals, our DFT code's and VASP's mean charges of an element differed by 0.01 e in the median, and by about 0.3 e at most, in perchlorates, where our DFT code's match a calculation with all the electrons."}, "notes": ["A Bader charge is not an oxidation state: in a salt it's usually smaller, and in an alloy it also counts how the atoms share the space.", "Our own script averages the atoms' charges, and gives any maximum of the density on a bond between two like atoms of a non-metal or metalloid to those atoms.", "The values leave out spin–orbit coupling.", "The remaining notes are on the crystal's structure and ground state.", "With spin–orbit coupling a gap in r²SCAN+U is usually too narrow, so it needn't be nearer the real one than the gap without.", "r²SCAN+U can choose the wrong magnetic order, or give one to a crystal that really has none."], "caution": "The crystal's structure or ground state is in some doubt; see the notes after the results.", "values": {"mean_charges_e": {"Ba": 1.6, "Pb": 2.13, "Pu": 2.41, "O": -1.29}, "mean_basin_volumes_Å3": {"Ba": 24.4, "Pb": 13.1, "Pu": 15.2, "O": 14.6}}, "structure": {"cell": {"a": 8.706}, "sites": [["Ba", "8c", 0.25, 0.25, 0.25], ["Pb", "4a", 0, 0, 0], ["Pu", "4b", 0.5, 0.5, 0.5], ["O", "24e", 0.2479, 0, 0]], "relaxed_in": "r²SCAN+U (U = 1 eV on Pu)", "starting_structure": "a calculated one from the Open Quantum Materials Database"}, "ground_state": {"method": "r²SCAN+U", "program": "our DFT code", "energy_above_hull_meV_per_atom": 7, "magnetic_order": "ferromagnetic"}, "notes_on_the_results": {"notes": ["The remaining notes are on the crystal's structure and ground state.", "The ground state's moments on plutonium are the spins alone, without the orbital moments that spin–orbit coupling brings. The real moments on plutonium, and their order, may be quite different, or they may vanish.", "An order of the f orbitals strains the crystal by up to 0.4% and shifts atoms by up to 0.01 Å, which is averaged out in the structure that is given."]}, "run_times": {"this_property": ["Our DFT code, r²SCAN+U single point with Bader charges (10 atoms, 8×8×8 k-mesh, spin-polarised): 18 s on 16 vCPUs (Intel Xeon)."]}}